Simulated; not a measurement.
{"property": "core-level binding energies and their shifts (XPS)", "surface": "bare AlN(10-10)", "species": "N2H4 (hydrazine), adsorbed whole. 2 of its N are each bonded to 1 Al of the surface. It donates 2 hydrogen bonds.", "structure_from": "r²SCAN+rVV10 in our DFT code relaxed it, after a search with a learned potential. It's the lowest structure found in which the adsorbate stays whole, and its reactions, which may lead lower, weren't searched for. In that functional it lies at -2.68 eV from the clean slab and the free adsorbate.", "series": ["Core levels after adsorption of N2H4 on the bare nonpolar faces of hexagonal semiconductors, changing the compound"], "slab": "The slab was cut from the bulk crystal, with 4 bilayers and a bare, relaxed back. The lowest 2 are held. Here its cell has 48 Al, 50 N and 4 H in all, on 0.93 nm², which makes 1.08 of the added species per nm².", "definition": "A binding energy is the energy that takes one electron out of that atom's core shell, with the other electrons relaxed and the nuclei held, as in the main line of an X-ray photoelectron spectrum (XPS). It counts from the clean face's vacuum level, with the substrate's own lines held where they are on the clean face, as spectra are aligned in practice. A measured spectrum counts from the sample's Fermi level, and so lies several eV lower, so it's the distances between the lines here, the substrate's included, that compare with one. A shift is this line less the other, so that a positive one is a higher binding energy. Its initial-state part is the change in the depth of the shell's Kohn–Sham level without a hole, and its final-state part is the rest, which is negative where the hole is better screened. Satellites, multiplets and vibrations are left out.", "method": "Plane-wave PAW DFT in VASP 6.6.1, in r²SCAN, HSE06 and PBEsol, all on that one structure, with a cutoff of 450 eV, real-space projectors, Gaussian smearing of 0.05 eV, the Γ point, and the Coulomb kernel cut off across the vacuum. The PAW files are Al_GW, N_GW and H. Each energy is the difference of two self-consistent total energies, with and without the hole (ΔSCF). The hole is spherical and has no spin, and the rest of the core is frozen. The runs have no spin. The electron leaves the slab. Our own classical correction turns the thin slab, with a hole in every cell, into a thick solid with one hole. It treats the hole as a charge in a layered dielectric (after Komsa and Pasquarello, Phys. Rev. Lett. 110, 095505, 2013), whose permittivity is the slab's own answer to a field in r²SCAN. With a hole the bands' fillings are held, with few or no empty bands, so VASP's warnings of too few bands and of their order are expected. The energy is minimised until a step gains under 3 meV, or for at most 16 steps (twice, if those still gain over 30), in PBEsol from the ground state's orbitals, and then in each other functional from the last one's. That aims at the state which grows out of the ground state, though where the hole pulls an empty level down, electrons can drift into it. Charges are Bader's, from critic2, and count the hole's own. They're only a rough guide to a shift, since a hole makes its atom's basin swell, and the border between two atoms of one element moves easily. So a species' gain of Bader electrons overstates what the hole draws from the slab, most of all where its atom is bonded to the surface. A bond here is a distance within about 0.4 Å of the sum of two covalent radii.", "scale": "The calculation gives only differences, so each functional is made to match one measured line of each element, which no shift depends on: N 1s at 405.52 eV in NH3 gas (as given by Jana and Herbert, 2023); Al 2p3/2 at 72.7 eV from the Fermi level in aluminium (as given by Preobrajenski et al., 2021), with HSE06 made to match r²SCAN on AlCl3 gas instead. ", "known_errors": "Our lab check was on OH, water and small molecules on oxides, half of them on TiO₂. r²SCAN missed 14 measured shifts between two lines of one element in one sample by 0.30 eV on average, or 11% of their mean size (HSE06 by 0.31 eV and PBEsol by 0.29 eV), and by 1.1 at most, and had the right sign in 14 of the 14 of 0.2 eV or more. It missed 4 distances between lines of unlike elements by 0.34 eV on average, or 0.16% (HSE06 by 0.26 eV and PBEsol by 0.53 eV), and by 0.5 at most. That met our own marks. It had no case like this one, with such a species on this sort of substrate, so these values' errors may be larger. The scale of Al is set in a metallic crystal, and carries over to other materials less well. On such scales r²SCAN's binding energies of gases were off from measurements by -0.1 to +0.1 eV for Sn, -1.2 to -0.3 eV for Ti, -1.1 to -0.3 eV for Cr, +0.3 to +0.4 eV for Fe and +0.2 to +0.9 eV for Co (at most 0.3%), and no other element was tested. A distance between such a line and another element's has that error too, and shifts between like compounds should be surer. On the molecules by which we chose the PAW files, r²SCAN's shifts differed on average from those of all-electron PySCF, whose whole core relaxes, by 0.04 eV for N (1%; 8 molecules; 0.02 eV in the final-state part alone) and 0.15 eV for Al (6%; 6 molecules; 0.09 eV in the final-state part alone). In tests on a few insulators and semiconductors, a line moved by 0.03 eV on average and 0.16 at most with the holes twice as far apart, at the same coverage (21 holes, in PBEsol); by 0.03 eV on average and 0.10 at most with a thicker slab (9 holes, in PBEsol); by 0.01 eV on average and 0.08 at most with a finer k-mesh (15 holes, in PBEsol); by 0.03 eV on average and 0.13 at most with a cutoff of 600 eV and exact projectors (9 holes, in r²SCAN). Between our thin slabs of one compound, the distance of the substrate's own lines from each other varies by up to about 0.4 eV (0.7 in SrTiO₃). No shift of a surface species from a free molecule was checked against measurements, and such a one also has the error of the face's vacuum level. The lines are for this coverage, and include the field of the species in the other cells. In three PBEsol tests outside metals, a quarter of the coverage moved a line by 0.14 to 0.37 eV, or 14 to 27% of the species' change to the vacuum level. A line also depends on its structure: bonds 0.02 Å shorter moved one molecule's Hf 4f by 0.22 eV.", "substrate": {"about": "Its own lines are of a hole on one atom near the clean slab's middle, which is only 4 Å under its outermost atoms, moved by their initial-state shifts to the mean of that element's atoms there.", "binding_energy_eV": {"Al 2p3/2": {"r²SCAN": 77.53, "HSE06": 77.4, "PBEsol": 77.48}, "N 1s": {"r²SCAN": 401.11, "HSE06": 401.12, "PBEsol": 401.35}}, "electronic_permittivity_in_the_slab's_middle_in_r²SCAN": 4.4, "change_of_the_vacuum_level_from_the_clean_face's_in_r²SCAN_eV": -1.37}, "lines": [{"line": "N 1s", "atom": "N1", "which_is": "N in N2H4, bonded to 2 H and N, and to Al of the surface", "atoms_like_it_with_itself": 2, "bond_lengths_ang": {"H": [1.02, 1.06], "N": [1.49], "surface Al": [2.08]}, "hydrogen_bonds": ["donated to N, 1.87 Å from the H"], "height_over_the_clean_face's_outermost_heavy_atom_ang": 1.6, "binding_energy_eV": {"r²SCAN": 406.54, "HSE06": 406.64, "PBEsol": 406.52}, "shifts": [{"from": "the substrate's own line", "eV": {"r²SCAN": 5.43, "HSE06": 5.51, "PBEsol": 5.16}, "initial-state_part_in_r²SCAN_eV": 4.38, "final-state_part_in_r²SCAN_eV": 1.05}, {"from": "free N2H4's N bonded to 2 H and N", "eV": {"r²SCAN": 0.58, "HSE06": 0.64, "PBEsol": 0.51}, "initial-state_part_in_r²SCAN_eV": 2.86, "final-state_part_in_r²SCAN_eV": -2.28}], "in_r²SCAN": {"bader_charge_without_and_with_the_hole_e": [-1.0, -1.03], "species'_gain_of_bader_electrons_with_the_hole": 0.3, "correction_for_the_hole's_images_already_included_eV": 3.49}}, {"line": "Al 2p3/2", "atom": "Al2", "which_is": "surface Al bonded to 3 N, and to N of the species", "atoms_like_it_with_itself": 2, "bond_lengths_ang": {"N": [1.79, 1.87, 1.89], "species N": [2.08]}, "height_over_the_clean_face's_outermost_heavy_atom_ang": -0.1, "binding_energy_eV": {"r²SCAN": 78.01, "HSE06": 77.93, "PBEsol": 77.94}, "shifts": [{"from": "the substrate's own line", "eV": {"r²SCAN": 0.48, "HSE06": 0.53, "PBEsol": 0.46}, "initial-state_part_in_r²SCAN_eV": 0.29, "final-state_part_in_r²SCAN_eV": 0.19}], "in_r²SCAN": {"bader_charge_without_and_with_the_hole_e": [2.39, 2.65], "correction_for_the_hole's_images_already_included_eV": 3.25}}], "agreement_of_the_functionals": {"shifts_whose_sign_they_agree_on": 3, "shifts_whose_sign_they_disagree_on": 0, "their_mean_span": "0.18 eV, or 8% of the shifts' mean size"}, "clean_face's_top_atoms'_binding_energies_in_r²SCAN_eV": ["N bonded to 3 Al, 0.0 Å deep: 400.17", "Al bonded to 3 N, 0.2 Å deep: 78.31", "Al bonded to 4 N, 0.8 Å deep: 77.14", "N bonded to 4 Al, 0.8 Å deep: 401.69"], "structure": {"about": "In Å, with z along the outward normal. The atoms with lines are numbered, and the rest of the species and the slab's nearest atoms follow.", "cell_ang": [[10.556, 0.0, 0.0], [-4.685, 8.773, 0.0], [0.0, 0.0, 22.0]], "atoms": ["N1 0.00 0.00 0.00", "Al2 -1.11 0.52 -1.69", "N 1.31 0.70 0.00", "H -0.39 0.05 0.94", "H 0.19 -1.01 -0.26", "H 2.05 -0.01 -0.25", "H 1.48 1.06 0.94", "N -2.00 2.06 -1.61", "N 0.53 0.58 -2.57", "N 0.36 -2.32 -1.59", "N 3.04 -0.88 -1.59", "N -2.18 -0.85 -2.42", "Al 1.50 1.91 -1.69", "Al 1.42 -1.08 -2.49", "Al -0.91 3.29 -2.40", "Al -3.63 1.83 -2.38", "Al -1.32 -2.54 -2.38", "Al 0.23 1.15 -4.32", "Al 4.16 0.38 -2.38", "Al -2.48 -0.32 -4.27", "Al -3.91 -0.95 -1.83", "N 3.23 2.04 -2.42", "N 0.72 3.51 -1.61", "Al 1.16 -3.88 -1.84", "Al 3.90 -2.42 -1.84", "N -0.66 2.81 -4.28", "N -3.39 1.34 -4.25", "N -0.85 -0.13 -5.17"]}, "run_times": ["the ground state of a slab in VASP, in PBEsol and then r²SCAN and then HSE06, with its answer to a field (102 atoms): 953 s on 16 vCPUs (AMD EPYC).", "a core hole of a slab in VASP, in PBEsol and then r²SCAN and then HSE06, 2 runs (102 atoms): 304 to 382 s each on 16 vCPUs (AMD EPYC, Intel Xeon)."]}